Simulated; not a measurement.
{"formula": "Ni(AsF6)2", "space_group": "P-1", "property": "effective masses", "method": {"name": "r²SCAN+U+rVV10 without spin–orbit coupling or phonons, as the bare bands' conductivity masses, averaged over each edge's carriers at 300 K", "program": "The DFT code and BoltzTraP2 26.3.1"}, "notes": ["A carrier's mass is the harmonic mean over directions.", "The distance to the next band is the least at one k-point, among the states within 0.1 eV of the edge.", "The moments are held in their order, which a real crystal may have lost at 300 K. Another order, even of nearly the same energy, can halve or double a heavy mass.", "Values are capped at 50 mₑ. A heavier mass is only rough, and the interpolation's noise can make it far too light.", "These masses can depend strongly on the U, and with the same U two codes differed by a quarter in one of our tests. Real carriers in such a crystal may hop as small polarons, which are left out.", "The remaining notes are on the crystal's structure and ground state.", "In our tests on five chlorides and bromides, the gap in r²SCAN with a U was up to 1.5 eV too narrow. We have tested no fluoride, whose gap may be several eV too narrow.", "r²SCAN+U+rVV10 can choose the wrong magnetic order, or give one to a crystal that really has none."], "caution": "Some of these results are doubtful; see the notes after them.", "structure": {"cell": {"a": 4.777, "b": 5.158, "c": 8.312, "alpha": 74.61, "beta": 89.84, "gamma": 62.49}, "sites": [["Ni", "1a", 0, 0, 0], ["As", "2i", 0.2601, 0.5067, 0.74], ["F", "2i", 0.0217, 0.2721, 0.4294], ["F", "2i", 0.0029, 0.7228, 0.8686], ["F", "2i", 0.0742, 0.2683, 0.7992], ["F", "2i", 0.4378, 0.7307, 0.7144], ["F", "2i", 0.4745, 0.7354, 0.0632], ["F", "2i", 0.4832, 0.7376, 0.3578]], "relaxed_in": "r²SCAN+U+rVV10 (U = 2.4 eV on Ni)", "starting_structure": "a guess, made by putting other elements into another crystal's structure, and relaxing or resizing it with learned potentials"}, "values": {"electron_mass_mₑ": 10, "electron_masses_by_direction_mₑ": {"along a": 3.6, "at 25° from the normal to the ac plane": "over 50", "at 12° from [1−1−1]": "over 50"}, "electron_mass_within_layers_mₑ": 7.0, "electron_density_of_states_mass_mₑ": 12, "effective_density_of_conduction_states_at_300_K_per_cm3": 1e+21, "distance_to_the_next_conduction_band_of_its_spin_eV": 0.06, "hole_mass_mₑ": 37, "hole_masses_by_direction_mₑ": {"at 13° from a": 23, "at 14° from [1−10]": 26, "normal to the ab plane": "over 50"}, "hole_mass_within_layers_mₑ": 25, "hole_density_of_states_mass_mₑ": 15, "effective_density_of_valence_states_at_300_K_per_cm3": 1.4e+21, "distance_to_the_next_valence_band_of_its_spin_eV": 0.04}, "ground_state": {"method": "r²SCAN+U+rVV10", "program": "dft", "energy_above_hull_meV_per_atom": 0, "magnetic_order": "antiferromagnetic"}, "notes_on_the_results": {"notes": ["Electrons: 3.57 mₑ along a, 180 at 25° from the normal to the ac plane and 260 at 12° from [1−1−1], with a harmonic mean of 10.4. Within the layers the mass runs from 3.57 mₑ along a to 210 at 17° from the normal to the ac plane, with a harmonic mean of 7.02, or 6.66 with the heavier counted as 50. Their density-of-states mass, with all bands and valleys, is 11.8 mₑ. At the edge's own wavevector, the next band of its spin lies 0.18 eV higher. Among the states within 0.1 eV of the edge, that vertical distance falls to about 0.06 eV.", "Holes: 23.3 mₑ at 13° from a, 26.4 at 14° from [1−10] and 900 normal to the ab plane, with a harmonic mean of 36.6. Within the layers the mass runs from 23.3 mₑ at 13° from a to 26.4 at 14° from [1−10], with a harmonic mean of 24.7. Their density-of-states mass, with all bands and valleys, is 14.8 mₑ. At the edge's own wavevector, the next band of its spin lies 0.10 eV lower. Among the states within 0.1 eV of the edge, that vertical distance falls to about 0.04 eV.", "The magnetic cell is twice as large as the crystal's primitive cell. That folds the bands, so the next band can be the same one, brought from another wavevector."], "on_the_method": {"known_error": "We have no test on magnets or on bands as narrow as its electrons' and holes', whose masses depend strongly on the functional and the U, and whose real carriers often hop as small polarons."}}, "run_times": {"this_property": ["r²SCAN+U+rVV10 single point with band energies, 6 runs (30 atoms, 128 k-points, spin-polarised): from 50 s (bands at 82 k-points) to 2.1 min (bands at 305 k-points) on 16 vCPUs (AMD EPYC), summing to 7.8 min.", "BoltzTraP2, band interpolation and Boltzmann transport (30 atoms, 20 bands, 351 irreducible k-points): 7 s on 4 vCPUs (AMD EPYC).", "Together these used 2.1 vCPU-hours."]}}